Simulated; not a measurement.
{"material": "amorphous Ta₂O₅", "defect": "interstitial Al", "method": "These results are calculated by density functional theory, in the hybrid HSE06 unless a key names another functional. The film is modelled by 6 periodic cells, with no surface, which were chosen from 8 for a low energy and a wide gap. First the learned potential PET-MAD-S 1.6 quenched them from the melt at about 70 K/ps, with springs to keep hot anions from pairing. r²SCAN then aged each by keeping whichever of over 100 local disturbances lowered it, and r²SCAN+rVV10 relaxed it to zero stress. Plain r²SCAN then relaxed its atoms once more. Each site is a random hollow of a cell. The film only relaxes about the defect, and isn't melted or annealed with it, so an impurity that was there during growth may be bonded otherwise. The search can move the defect by a bond or more, and to another place at each charge. Our plane-wave PAW DFT code relaxed each charge at fixed volume and spin, first in r²SCAN (500 eV) from distorted starts and from the neighbouring charges' structures, and then in HSE06 (450 eV) from the best of those, at Γ. Spin–orbit coupling and zero-point motion are left out. Charged cells have Kumagai and Oba's correction, and vertical levels that of Gake et al., both in our own code, with the film's dielectric constants from perturbation theory in r²SCAN, at Γ in one to three of its cells.", "known_error": "In our tests, mostly on vacancies, H and main-group guests in oxides and nitrides, a site's thermodynamic level in HSE06 moved by 0.05 eV in VASP at the same structures (root mean square), by 0.2 in a cell four times as large, and by 0.2 with 60% more starts, which moved a mean of six sites by 0.1. Most hardly moved, and a few by 1 eV or more. Those starts moved HSE06's vertical levels by 0.4 eV, and formation energies in both HSE06 and r²SCAN by 0.2, apart from two sites in Si₃N₄. Where we compared them, HSE06's gaps of such cells lay from about 1.5 eV under measured ones (SiO₂ and AlN) to about 1 over (Nb₂O₅), so whether a level near an edge is in a real film's gap isn't settled.", "check_against_measurements": "In HSE06, eleven vertical levels in amorphous oxides were 0.9 eV from measured absorption, photoemission and detrapping energies (root mean square), which misses our bar of 0.6, though an absorption also has the attraction that these leave out. The error in a change was 1.2 eV, against 2.1 for predicting none. HSE06's thermodynamic levels in two silicate glasses failed against redox potentials in melts: under 80% of pairs were in order, and changes were worse than predicting none. A melt compensates each charge and these cells don't, and the errors follow the defect's charge, by about 1 eV for each unit.", "definitions": "A level is the Fermi level at which two relaxed charges are equal in energy, whatever barrier lies between them. A vertical level keeps the atoms of its first charge, and has no attraction between electron and hole. Each method's edges are its own highest filled and lowest empty levels of the same cell with nothing added. They can be tail states, and they and the film's own traps can lie on the miscoordinated atoms that a fast quench leaves. U is the level at which a charge gains an electron less that at which it loses one. It is given only at sites where every carrier is on or beside the defect, and the spin on the Al changes in both steps with no bond between anions made or broken, so its mean needn't be the difference of the mean levels. A carrier counts as spread if under about half of it lies in a sphere of 15 atoms' volume. So small a cell can't hold a shallow, hydrogen-like state. A state with no unpaired electron is spin-restricted. Each method has its own state of each charge, which is the lowest that it found, except that one with a spread carrier has to be 0.7 eV lower to count, and one with a carrier trapped elsewhere 0.5 eV. Charges that weren't tried can be lower, as the film itself can trap further carriers. A bond is any contact within 0.45 Å of the covalent radii's sum that no third atom bridges at over 80°. Formation energies have the Fermi level at the method's own valence edge, and exchange atoms with fcc Al. They leave out what the glass itself gained, where undoing the defect shows a gain. If the Al held all the change, its formal valence would be the charge. An atom's spin or share is that in its Voronoi cell.", "charges_tried": ["+3", "+2", "+1"], "site": "6 of 6", "place_angstrom": [9.28, 6.2, 4.7], "the_host_cells_atoms_by_number_of_bonds_in_r2scan": {"O": {"2": 54, "3": 21}, "Ta": {"4": 1, "5": 9, "6": 18, "7": 2}}, "structure_before_relaxing_made_from_the_r2scan_host": {"lattice_angstrom": [[11.771, -0.259, -0.158], [-0.258, 11.714, 0.072], [-0.147, 0.063, 10.835]], "positions_angstrom": {"O1": [6.88, 5.65, 2.78], "O2": [3.8, 0.93, 8.19], "O3": [10.75, 1.14, 3.87], "O4": [6.19, 8.53, 7.12], "O5": [8.62, 11.17, 3.33], "O6": [0.07, 5.25, 7.31], "O7": [11.25, 5.93, 4.68], "O8": [5.7, 2.17, 9.89], "O9": [7.59, 6.25, 7.73], "O10": [4.79, 5.9, 7.98], "O11": [0.36, 3.97, 9.86], "O12": [8.88, 4.71, 0.42], "O13": [8.34, 9.63, 6.53], "O14": [4.68, 4.22, 3.54], "O15": [10.03, 8.7, 3.91], "O16": [6.92, 3.32, 1.42], "O17": [3.72, 3.0, 0.75], "O18": [0.02, 7.33, 10.18], "O19": [7.99, 8.76, 2.0], "O20": [2.47, 4.02, 6.28], "O21": [2.38, 10.32, 9.46], "O22": [5.54, 10.63, 3.24], "O23": [1.29, 1.76, 7.26], "O24": [2.24, 11.01, 6.67], "O25": [1.93, 5.25, 3.95], "O26": [4.18, 1.75, 5.39], "O27": [5.2, 10.63, 8.81], "O28": [0.22, 9.36, 5.98], "O29": [8.71, 3.28, 3.51], "O30": [5.91, 9.42, 0.52], "O31": [2.63, 3.12, 8.89], "O32": [11.24, 0.87, 9.79], "O33": [4.19, 6.58, 5.5], "O34": [7.0, 7.18, 4.82], "O35": [10.67, 11.43, 1.7], "O36": [6.95, 1.12, 4.34], "O37": [3.32, 9.97, 1.47], "O38": [2.08, 2.46, 3.25], "O39": [4.24, 0.28, 0.14], "O40": [1.94, 1.11, 10.06], "O41": [7.75, 3.27, 7.35], "O42": [1.88, 0.48, 1.67], "O43": [-0.07, 3.37, 5.35], "O44": [5.27, 11.01, 6.23], "O45": [9.28, 1.61, 5.73], "O46": [8.77, 1.92, 9.84], "O47": [9.37, 9.86, 0.3], "O48": [9.12, 7.62, 10.1], "O49": [10.74, 8.2, 1.55], "O50": [4.25, 6.86, 3.08], "O51": [7.81, 0.35, 7.66], "O52": [9.7, 5.87, 2.59], "O53": [6.9, 6.97, 10.6], "O54": [10.74, 9.3, 8.57], "O55": [1.86, 6.74, 6.01], "O56": [1.03, 7.52, 3.08], "O57": [8.87, 1.57, 1.63], "O58": [0.51, 10.06, 0.28], "O59": [6.21, 4.84, 5.71], "O60": [0.43, 10.75, 3.52], "O61": [9.99, 5.4, 8.98], "O62": [2.64, 8.86, 4.65], "O63": [4.86, 3.24, 7.58], "O64": [4.79, 1.31, 2.74], "O65": [1.16, 0.84, 4.98], "O66": [9.68, 7.58, 6.49], "O67": [11.65, 2.16, 1.5], "O68": [6.76, 0.35, 0.83], "O69": [10.55, 11.29, 6.5], "O70": [6.91, 4.48, 9.39], "O71": [3.49, 8.67, 7.61], "O72": [2.02, 6.32, 8.67], "O73": [3.15, 11.3, 4.21], "O74": [10.78, 2.15, 7.67], "O75": [7.52, 9.66, 9.23], "Ta76": [7.51, 8.73, 10.9], "Ta77": [8.28, 4.61, 2.24], "Ta78": [7.33, 2.0, 0.21], "Ta79": [5.55, 5.86, 4.2], "Ta80": [9.51, 9.79, 2.37], "Ta81": [8.82, 1.89, 7.7], "Ta82": [6.67, 10.31, 7.66], "Ta83": [0.74, 2.27, 9.05], "Ta84": [7.74, 7.66, 6.42], "Ta85": [3.79, 2.84, 2.63], "Ta86": [1.61, 10.39, 4.97], "Ta87": [8.26, 5.8, 9.72], "Ta88": [5.14, 0.19, 4.53], "Ta89": [2.67, 7.04, 4.08], "Ta90": [10.46, 1.18, 0.57], "Ta91": [0.7, 1.01, 3.05], "Ta92": [11.39, 1.3, 5.82], "Ta93": [3.27, 2.45, 6.86], "Ta94": [0.82, 4.99, 5.5], "Ta95": [3.26, 6.86, 7.36], "Ta96": [0.15, 5.69, 9.08], "Ta97": [8.71, 1.35, 3.82], "Ta98": [3.45, 10.6, 8.03], "Ta99": [10.39, 9.36, 6.75], "Ta100": [3.81, 2.0, 9.96], "Ta101": [5.1, 10.8, 1.44], "Ta102": [10.8, 8.6, 10.43], "Ta103": [10.94, 7.14, 3.25], "Ta104": [6.14, 4.61, 7.6], "Ta105": [2.13, 10.98, 0.42], "Al106": [9.28, 6.2, 4.7]}}, "gap_in_hse06_ev": 4.88, "gap_in_r2scan_ev": 3.79, "levels": [{"charges": "+3/+2", "above_valence_edge_in_hse06_ev": 4.48, "below_conduction_edge_in_hse06_ev": 0.4, "above_valence_edge_in_r2scan_ev": 3.64, "notes_on_hse06": ["Here the spin changes on the atoms beside the Al, and hardly on the Al itself."]}, {"charges": "+2/+1", "above_valence_edge_in_hse06_ev": 4.14, "below_conduction_edge_in_hse06_ev": 0.74, "above_valence_edge_in_r2scan_ev": 3.36, "notes_on_hse06": ["Here the spin changes on the atoms beside the Al, and hardly on the Al itself."]}, {"charges": "+3/+1", "above_valence_edge_in_hse06_ev": 4.31, "below_conduction_edge_in_hse06_ev": 0.57, "above_valence_edge_in_r2scan_ev": 3.5}], "vertical_levels": [{"from_charge": "+2", "to_charge": "+3", "above_valence_edge_in_hse06_ev": 2.63, "below_conduction_edge_in_hse06_ev": 2.25}, {"from_charge": "+1", "to_charge": "+2", "above_valence_edge_in_hse06_ev": 2.89, "below_conduction_edge_in_hse06_ev": 1.99}], "states_in_hse06": [{"charge": "+3", "unpaired_electrons": 0, "lowest_of_the_charges_tried_at_fermi_levels": "below 4.31 eV", "formation_energy_in_r2scan_ev": -10.37, "correction_included_in_hse06_ev": 0.98, "bonds_of_the_added_Al": "O at 1.77, O at 1.80, O at 1.83, O at 1.93, O at 2.00 Å", "other_minima": [{"uncorrected_energy_over_this_in_hse06_ev": 0.36, "unpaired_electrons": 0}], "unpaired_electrons_tried_in_either_method": [0], "starts": {"HSE06": 2, "r²SCAN": 9}, "largest_force_ev_per_angstrom": 0.043, "relaxed_positions_of_atoms_that_moved_over_0.15_angstrom": {"O4": [6.7, 8.34, 6.83], "O6": [-0.06, 5.53, 7.26], "O7": [10.97, 5.99, 4.9], "O8": [5.73, 2.34, 9.9], "O9": [8.43, 6.06, 6.03], "O10": [4.81, 5.85, 7.7], "O11": [0.39, 4.12, 9.79], "O12": [8.77, 4.47, 0.23], "O13": [8.59, 9.8, 6.25], "O14": [4.53, 4.38, 3.32], "O15": [9.49, 8.35, 3.97], "O18": [0.0, 7.3, 10.34], "O19": [7.78, 8.93, 1.92], "O22": [5.54, 10.67, 3.08], "O25": [1.77, 5.24, 3.89], "O26": [4.18, 1.61, 5.47], "O27": [5.3, 10.52, 8.54], "O28": [0.13, 9.7, 6.04], "O30": [5.82, 9.31, 0.29], "O33": [4.09, 6.65, 5.3], "O34": [6.71, 7.48, 4.35], "O41": [7.61, 3.09, 7.39], "O43": [-0.2, 3.49, 5.47], "O44": [5.58, 10.9, 5.97], "O48": [9.2, 7.58, 10.34], "O49": [10.65, 8.35, 1.77], "O50": [4.05, 6.97, 2.87], "O51": [7.95, 0.18, 7.68], "O52": [9.78, 5.67, 2.36], "O54": [10.81, 9.4, 8.8], "O56": [0.8, 7.4, 3.09], "O58": [0.59, 9.99, 0.47], "O59": [6.07, 4.92, 5.38], "O61": [9.98, 5.74, 8.6], "O62": [2.44, 8.85, 4.56], "O64": [4.79, 1.46, 2.83], "O66": [9.93, 7.8, 6.72], "O68": [6.77, 0.22, 0.67], "O69": [10.55, 11.57, 6.92], "O70": [7.26, 5.35, 8.49], "O74": [10.74, 2.31, 7.73], "O75": [7.57, 9.48, 9.06], "Ta77": [8.22, 4.44, 2.18], "Ta79": [5.45, 6.08, 3.91], "Ta80": [9.35, 9.76, 2.37], "Ta82": [6.79, 10.18, 7.42], "Ta84": [8.06, 7.86, 5.61], "Ta87": [8.41, 5.88, 9.81], "Ta89": [2.52, 7.08, 3.97], "Ta95": [3.34, 6.87, 7.19], "Ta96": [0.29, 5.87, 9.12], "Ta99": [10.44, 9.66, 6.97], "Ta101": [5.1, 10.68, 1.28], "Ta102": [10.82, 8.69, 10.57], "Ta103": [10.74, 6.96, 3.26], "Ta104": [6.15, 4.54, 7.16], "Al106": [10.13, 6.05, 6.63]}}, {"charge": "+2", "unpaired_electrons": 1, "carriers": "on or beside the defect", "formation_energy_in_r2scan_ev": -6.73, "correction_included_in_hse06_ev": 0.56, "bonds_of_the_added_Al": "O at 1.76, O at 1.79, O at 1.83, O at 1.85 Å", "atoms_with_most_spin": [{"atom": "Ta96", "spin": 0.59, "from_the_added_atom_angstrom": 2.9, "bonds": "O at 1.88, O at 1.89, O at 1.97, O at 2.00, O at 2.38 Å"}], "other_minima": [{"uncorrected_energy_over_this_in_hse06_ev": -0.14, "unpaired_electrons": 1, "carriers": "some trapped elsewhere in the film"}], "unpaired_electrons_tried_in_either_method": [1], "starts": {"HSE06": 2, "r²SCAN": 19}, "largest_force_ev_per_angstrom": 0.008, "relaxed_positions_of_atoms_that_moved_over_0.15_angstrom": {"O6": [0.23, 5.27, 7.35], "O7": [11.09, 5.97, 5.08], "O9": [7.62, 6.25, 7.53], "O12": [9.03, 4.87, 0.34], "O15": [9.88, 8.59, 3.96], "O16": [7.08, 3.35, 1.25], "O18": [0.04, 7.21, 10.47], "O52": [9.85, 5.71, 2.68], "O53": [6.92, 6.98, 10.32], "O54": [10.86, 9.23, 8.67], "O56": [0.94, 7.51, 3.29], "O61": [9.97, 5.53, 8.51], "O64": [4.76, 1.46, 2.86], "O66": [9.73, 7.56, 6.64], "O69": [10.59, 11.37, 6.72], "O70": [7.02, 4.5, 9.26], "O72": [2.22, 6.38, 8.7], "Ta94": [1.03, 4.89, 5.54], "Ta95": [3.42, 6.93, 7.3], "Ta96": [0.51, 5.84, 9.25], "Ta99": [10.43, 9.51, 6.91], "Ta101": [5.1, 10.69, 1.33], "Ta103": [10.89, 7.07, 3.4], "Al106": [10.56, 6.03, 6.85]}}, {"charge": "+1", "unpaired_electrons": 0, "carriers": "on or beside the defect", "lowest_of_the_charges_tried_at_fermi_levels": "above 4.31 eV", "formation_energy_in_r2scan_ev": -3.37, "correction_included_in_hse06_ev": 0.2, "bonds_of_the_added_Al": "O at 1.80, O at 1.87, O at 1.89, O at 1.91 Å", "other_minima": [{"uncorrected_energy_over_this_in_hse06_ev": 0.23, "unpaired_electrons": 0}, {"uncorrected_energy_over_this_in_hse06_ev": 0.57, "unpaired_electrons": 2, "carriers": "some trapped elsewhere in the film"}], "unpaired_electrons_tried_in_either_method": [0, 2], "starts": {"HSE06": 3, "r²SCAN": 26}, "largest_force_ev_per_angstrom": 0.045, "relaxed_positions_of_atoms_that_moved_over_0.15_angstrom": {"O6": [0.29, 5.05, 7.37], "O7": [11.19, 6.05, 5.17], "O9": [7.58, 6.27, 7.58], "O11": [0.24, 4.0, 9.78], "O12": [9.05, 4.87, 0.38], "O15": [9.89, 8.59, 3.98], "O16": [7.09, 3.36, 1.28], "O18": [0.08, 7.21, 10.53], "O20": [2.56, 3.95, 6.18], "O49": [10.72, 8.14, 1.7], "O52": [9.87, 5.7, 2.76], "O53": [6.93, 6.97, 10.35], "O54": [10.8, 9.31, 8.72], "O56": [0.95, 7.54, 3.3], "O61": [9.91, 5.44, 8.51], "O64": [4.76, 1.45, 2.86], "O66": [9.72, 7.58, 6.68], "O69": [10.57, 11.37, 6.71], "O70": [7.03, 4.47, 9.29], "O72": [2.28, 6.41, 8.73], "Ta87": [8.39, 5.78, 9.62], "Ta94": [1.0, 4.85, 5.57], "Ta95": [3.45, 6.96, 7.3], "Ta96": [0.55, 5.92, 9.21], "Ta99": [10.42, 9.51, 6.94], "Ta100": [3.71, 2.06, 10.07], "Ta102": [10.83, 8.54, 10.58], "Ta103": [10.92, 7.08, 3.47], "Al106": [10.8, 6.19, 7.03]}}]}